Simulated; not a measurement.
{"stack_from_the_bottom_up": "C54 TiSi2(001) | 4 atomic planes of Ta(110) | C54 TiSi2(001)", "subject": "The electrical resistance and the adhesion of a thin crystalline layer between two conductors, as at the floor of a via in a chip's wiring.", "series": ["Conductors on both sides of 4 atomic planes of Ta(110) (what changes is the conductor, and with it the match of the lattices)", "C54 TiSi2(001) | 4 atomic planes of Ta(110) | another conductor (what changes is that conductor, and with it the match of the lattices)", "Liners between two crystals of C54 TiSi2(001) (what changes is the liner, which is one sheet, a film of about 1 nm, or a few such films)"], "method": {"structure": "Plane-wave PAW r²SCAN in our DFT code, at 0 K, with a smooth cutoff centred on 450 eV and no spin–orbit coupling. The slab has 160 atoms and 78 Å², with vacuum beyond it and a dipole correction. Its crystals share one plane lattice, at which each bulk was relaxed along the normal. Each lead's outer planes keep that bulk's spacing, and the upper ones move as one block. The rest was relaxed with 10 k-points in the plane and 0.2 eV of Gaussian smearing, without spin.", "search": "The learned potentials PET-MAD-XS and PET-MAD proposed forms, in 360 relaxations and short anneals. Those varied each crystal's translation and twin, and the number of each lead's atoms at its face (by whole formula units), which come from or go to its bulk. 2 of 2 independent searches ended within 0.01 J/m² of PET-MAD's lowest. r²SCAN relaxed 3 forms, and the lowest that kept both leads' crystals whole is given. The faces, their terminations and orientation, and the repeat were chosen, and not searched. The interfaces were kept sharp, so mixing and reaction weren't tried.", "resistance": "Landauer transmission at zero bias between two semi-infinite perfect crystals, from plane-wave PAW DFT in our DFT code, in r²SCAN, PBEsol and LAK (the meta-GGA of Lebeda, Aschebrock and Kümmel), all on one structure. The junction's potential comes from a slab of 304 atoms, with about 15 Å or more of each crystal, k-points that span 38 Å or more, a Gaussian smearing of 0.1 eV and no search for lower electronic states. Each crystal's potential comes from a bulk run of its own. The plane waves fade out smoothly around 360 eV in r²SCAN, 330 eV in PBEsol and 570 eV in LAK. The conductance per area, G, is averaged over the electrons' energies at 300 K, with the atoms at rest, and is summed over 62 inequivalent k-points in r²SCAN, on a fixed mesh of 20×6. With G₁ and G₂ the perfect crystals' ballistic conductances, the specific resistance is 1/G − (1/G₁ + 1/G₂)/2, a formula that takes the arriving electrons' directions to be randomised. 1 fΩ m² is 10⁻¹⁵ Ω m².", "adhesion": "The work of adhesion parts two materials. A bare lead is left with a perfect, pure face, for which any atoms come from or go to its bulk, and a film stays on its other side. The stack has the same layers from both ends, so only its upper side was parted. Each half keeps the stack's plane lattice, and was shaken and relaxed by r²SCAN, with no search for reconstructions. The energies are single points with 24 k-points and 0.15 eV of smearing, extrapolated to none, each with a search for lower electronic states, which tries other magnetic orders in r²SCAN only. PBEsol and RPBE use r²SCAN's structures, scaled evenly to their own mean volume of the two leads."}, "checks_and_errors": {"resistance": "This method missed its lab check. On sharp joins of 27 pairs of elemental metals, the main method differed from the resistances measured in cold, mostly sputtered multilayers by a factor of 1.8 on average, with 16 too high, and several off by over threefold. A magnet counted by a quarter of the sum of its two spins' resistances. Without the 4 pairs that mix most in those samples the mean factor was 1.6. Where two pairs' measurements differ by over 75%, it ordered them rightly 83% of the time. Through a layer of h-BN it was many orders of magnitude under the one measurement, whose transferred sheet may not have been in clean contact. We found no usable measurement for a conducting liner, a residue or a compound's join. As a second code, SIESTA with TBtrans repeated 88 of our smaller junctions in PBEsol, on the same structures and by the same formula. Of those, 53 had a liner or residue, and 81 were drawn at random. It gave no result on 2 more. It hadn't finished 2 more. Our DFT code's whole resistance differed from SIESTA's by a median 1.9%, and by at most 17%.", "adhesion": "Works of adhesion missed our lab check, on 12 similar pairs, nearly all with Cu. Clean cells at 0 K differed from the measurements, most of which were made hot, by 99% of their size on average (10 too high).", "our_tests_of_these_stacks": "In 12 stacks, longer leads with refined k-points moved the resistance by under 4%, but by 9% through graphene. In eight, denser k-points moved the work by under 1%. Relaxing 4 Å more of each lead moved the work by up to 3%, and the resistance by up to 4% in six joins and by 5, 9 and 21% through three crystalline films. In 11 such stacks drawn at random, a search of twice the effort from another seed found a form over 0.01 J/m² lower once, by 0.08 J/m². The match matters more: Mo(001) | TiN(001) | Mo(001) had about three times the resistance and twice the adhesion with Mo[100] along TiN[110], atom for atom, as with their cube axes aligned, at 8:9 cells. ", "limits": "The film has no vacancies or grain boundaries, and its atoms are at rest, so it lacks a real film's own resistivity, and its resistance needn't rise with its thickness. A real liner is often amorphous, off its formula or oxidised. A small repeat has no widely spaced misfit dislocations, and fixes the crystals' orientation and strain."}, "layers_in_r²SCAN": {"lower TiSi2": {"crystal": "C54", "axes_of_its_indices_A": [4.8, 8.2, 8.5], "surface_cells": 4, "principal_strains_in_the_plane_percent": [0.0, -0.6], "strain_along_the_normal_percent": 0.1}, "Ta": {"crystal": "bcc", "surface_cells": 10, "principal_strains_in_the_plane_percent": [1.2, 0.0], "height_from_its_lowest_atom_to_its_highest_A": 7.06, "mean_and_largest_distance_of_an_atom_from_its_crystal's_site_A": [0.09, 0.21], "least_angle_between_its_closest_rows_and_those_of_the_crystal_below_deg": 4}, "upper TiSi2": {"crystal": "C54", "axes_of_its_indices_A": [4.8, 8.2, 8.5], "surface_cells": 4, "principal_strains_in_the_plane_percent": [0.0, -0.6], "strain_along_the_normal_percent": 0.1, "least_angle_between_its_closest_rows_and_those_of_the_crystal_below_deg": 4}, "atoms_added_to_the_lower_and_the_upper_lead's_perfect_face": [0, 0]}, "resistance": {"by_method": {"r²SCAN": {"specific_resistance_fOhm_m2": 2.82, "conductance_per_fOhm_m2": 0.2136, "perfect_crystal's_ballistic_conductance_per_fOhm_m2": 0.537, "percent_of_channels_reflected": 60.2, "change_in_the_resistance_on_every_other_k_point_percent": 2.5}, "PBEsol": {"specific_resistance_fOhm_m2": 2.72, "conductance_per_fOhm_m2": 0.2182, "perfect_crystal's_ballistic_conductance_per_fOhm_m2": 0.536, "percent_of_channels_reflected": 59.3, "program's_estimate_of_the_k_sum's_error_in_the_conductance_percent": 0.7}, "LAK": {"specific_resistance_fOhm_m2": 2.75, "conductance_per_fOhm_m2": 0.2172, "perfect_crystal's_ballistic_conductance_per_fOhm_m2": 0.54, "percent_of_channels_reflected": 59.8, "change_in_the_resistance_on_every_other_k_point_percent": 4.0}}, "range_across_methods_as_percent_of_their_mean": 3.7, "what_it_adds_to_a_via_of_10_by_10_nm_in_r²SCAN_ohm": 28.2}, "adhesion": {"Ta | upper TiSi2": {"work_of_adhesion_J_m2": {"r²SCAN": 4.27, "PBEsol": 4.37, "RPBE": 3.67}, "work_functions_of_the_parted_faces_in_r²SCAN_eV": {"lower half": 4.82, "upper half": 3.7}}}, "with_copper_for_comparison": {"Cu(111) | 4 atomic planes of Ta(110) | Cu(111)": {"specific_resistance_fOhm_m2": {"r²SCAN": 1.41, "PBEsol": 1.27, "LAK": 1.63}, "work_of_adhesion_J_m2": {"r²SCAN": 3.49, "PBEsol": 3.61, "RPBE": 2.76}}}, "bonds_and_charges_in_r²SCAN": {"lower TiSi2 | Ta": {"spacing_of_the_two_first_layers_A": 2.23, "their_ranges_of_heights_A": [0.24, 0.07], "pairs_of_the_two_materials": {"Si-Ta": {"shortest_A": 2.62, "within_3.07_A": {"per_nm2": 25.6, "mean_A": 2.72}}, "Ti-Ta": {"shortest_A": 2.76, "within_3.48_A": {"per_nm2": 12.8, "mean_A": 2.84}}}, "atoms_at_the_interface": {"lower TiSi2": {"Si": {"atoms": 8, "mean_bader_charge_e": -0.8}, "Ti": {"atoms": 4, "mean_bader_charge_e": 1.16}}, "Ta": {"Ta": {"atoms": 10, "mean_bader_charge_e": 0.17}}}}, "Ta | upper TiSi2": {"spacing_of_the_two_first_layers_A": 2.23, "their_ranges_of_heights_A": [0.07, 0.24], "pairs_of_the_two_materials": {"Ta-Si": {"shortest_A": 2.62, "within_3.07_A": {"per_nm2": 25.6, "mean_A": 2.72}}, "Ta-Ti": {"shortest_A": 2.76, "within_3.48_A": {"per_nm2": 12.8, "mean_A": 2.84}}}, "atoms_at_the_interface": {"Ta": {"Ta": {"atoms": 10, "mean_bader_charge_e": 0.17}}, "upper TiSi2": {"Ti": {"atoms": 4, "mean_bader_charge_e": 1.16}, "Si": {"atoms": 8, "mean_bader_charge_e": -0.8}}}}, "the leads' deeper relaxed planes": {"lower TiSi2": {"Si": {"atoms": 16, "mean_bader_charge_e": -0.63}, "Ti": {"atoms": 8, "mean_bader_charge_e": 1.25}}, "upper TiSi2": {"Ti": {"atoms": 8, "mean_bader_charge_e": 1.25}, "Si": {"atoms": 16, "mean_bader_charge_e": -0.63}}}, "net_bader_charge_e_per_nm2": {"lower TiSi2": -2.3, "Ta": 4.7, "upper TiSi2": -2.3}}, "notes": ["r²SCAN found moments of up to 0.3 μB in the upper half, counting the slab's far faces. The other methods' single points lost them, so those moments may be an artefact of r²SCAN."], "structure": {"about": "The relaxed slab. Its first 24 atoms and its next 24 are perfect crystal, which the lower and the upper lead continue.", "cell_A": [[4.7296, 0.0, 0.0], [-0.0569, 16.5277, 0.0], [0.0, 0.0, 43.0]], "atoms_A": [["Si", 0.01, 5.527, 8.634], ["Si", 2.361, 9.659, 8.634], ["Si", -0.018, 13.791, 8.634], ["Si", 2.389, 1.396, 8.634], ["Si", 4.691, 2.736, 8.634], ["Si", 2.312, 6.868, 8.634], ["Si", 4.662, 11.0, 8.634], ["Si", 2.283, 15.132, 8.634], ["Ti", 2.351, 4.132, 8.637], ["Ti", -0.028, 8.264, 8.637], ["Ti", 2.322, 12.396, 8.637], ["Ti", 0.0, 0.0, 8.637], ["Si", 1.137, 4.802, 6.503], ["Si", 3.487, 8.934, 6.503], ["Si", 1.108, 13.066, 6.503], ["Si", 3.516, 0.67, 6.503], ["Si", 3.564, 3.462, 6.503], ["Si", 1.185, 7.593, 6.503], ["Si", 3.536, 11.725, 6.503], ["Si", 1.157, 15.857, 6.503], ["Ti", 3.526, 6.198, 6.5], ["Ti", 1.147, 10.33, 6.5], ["Ti", 3.497, 14.462, 6.5], ["Ti", 1.175, 2.066, 6.5], ["Ti", -0.046, 14.068, 32.993], ["Ti", 2.361, 1.672, 32.993], ["Ti", -0.018, 5.804, 32.993], ["Ti", 2.333, 9.936, 32.993], ["Si", -0.007, 11.332, 32.996], ["Si", 2.343, 15.463, 32.996], ["Si", 0.021, 3.068, 32.996], ["Si", 2.372, 7.2, 32.996], ["Si", 2.294, 12.672, 32.996], ["Si", 4.702, 0.277, 32.996], ["Si", 2.323, 4.408, 32.996], ["Si", 4.673, 8.54, 32.996], ["Ti", 3.508, 12.002, 35.13], ["Ti", 1.129, 16.134, 35.13], ["Ti", 3.537, 3.738, 35.13], ["Ti", 1.158, 7.87, 35.13], ["Si", 1.119, 10.606, 35.128], ["Si", 3.47, 14.738, 35.128], ["Si", 1.147, 2.342, 35.128], ["Si", 3.498, 6.474, 35.128], ["Si", 1.168, 13.397, 35.128], ["Si", 3.575, 1.002, 35.128], ["Si", 1.196, 5.134, 35.128], ["Si", 3.547, 9.266, 35.128], ["Si", 3.325, 0.603, 15.188], ["Si", 1.083, 4.861, 15.073], ["Si", 3.697, 8.869, 15.185], ["Si", 1.195, 13.14, 15.083], ["Si", 1.067, 15.776, 15.092], ["Si", 3.356, 3.526, 15.183], ["Si", 1.248, 7.53, 15.078], ["Si", 3.725, 11.791, 15.184], ["Ti", 0.911, 2.067, 15.055], ["Ti", 3.531, 6.196, 14.951], ["Ti", 1.412, 10.327, 15.055], ["Ti", 3.494, 14.461, 14.983], ["Si", 1.176, 3.472, 12.938], ["Si", 3.586, 7.629, 12.887], ["Si", 1.198, 11.744, 12.927], ["Si", 3.503, 15.882, 12.903], ["Si", 1.124, 0.65, 12.93], ["Si", 3.466, 4.766, 12.886], ["Si", 1.147, 8.922, 12.94], ["Si", 3.492, 13.041, 12.902], ["Ti", 3.504, 2.065, 12.97], ["Ti", 1.161, 6.198, 12.885], ["Ti", 3.548, 10.329, 12.969], ["Ti", 1.133, 14.462, 12.896], ["Si", 2.304, 2.724, 10.798], ["Si", 4.667, 6.863, 10.769], ["Si", 2.3, 10.99, 10.795], ["Si", 4.628, 15.135, 10.778], ["Si", 0.023, 1.405, 10.796], ["Si", 2.386, 5.533, 10.77], ["Si", 0.019, 9.672, 10.799], ["Si", 2.367, 13.789, 10.778], ["Ti", 4.71, 4.128, 10.763], ["Ti", 2.343, 8.268, 10.764], ["Ti", -0.024, 12.392, 10.774], ["Ti", 2.347, 0.003, 10.774], ["Ta", 2.388, 15.339, 17.359], ["Ta", 0.134, 0.361, 17.292], ["Ta", 2.571, 2.072, 17.347], ["Ta", 0.133, 3.775, 17.307], ["Ta", 2.423, 5.328, 17.32], ["Ta", 4.626, 7.082, 17.323], ["Ta", 2.191, 8.634, 17.311], ["Ta", 4.482, 10.34, 17.346], ["Ta", 2.19, 12.052, 17.287], ["Ta", 4.615, 13.604, 17.35], ["Ta", 2.309, 13.631, 19.675], ["Ta", -0.028, 15.312, 19.683], ["Ta", 2.417, 0.415, 19.673], ["Ta", 0.053, 2.074, 19.669], ["Ta", 2.39, 3.731, 19.662], ["Ta", -0.009, 5.372, 19.66], ["Ta", 2.317, 7.041, 19.668], ["Ta", 4.652, 8.677, 19.661], ["Ta", 2.274, 10.344, 19.665], ["Ta", 4.651, 11.998, 19.669], ["Ta", 2.381, 11.987, 21.964], ["Ta", 0.003, 13.654, 21.969], ["Ta", 2.338, 15.291, 21.961], ["Ta", 4.721, 0.432, 21.969], ["Ta", 2.322, 2.072, 21.967], ["Ta", 4.658, 3.73, 21.96], ["Ta", 2.295, 5.388, 21.956], ["Ta", 4.683, 7.019, 21.946], ["Ta", 2.346, 8.7, 21.954], ["Ta", 0.004, 10.333, 21.96], ["Ta", 2.465, 10.279, 24.343], ["Ta", 0.173, 11.991, 24.284], ["Ta", 2.465, 13.697, 24.318], ["Ta", 0.03, 15.249, 24.306], ["Ta", 2.289, 0.475, 24.31], ["Ta", 4.579, 2.029, 24.322], ["Ta", 2.141, 3.731, 24.283], ["Ta", 4.578, 5.443, 24.337], ["Ta", 2.267, 6.992, 24.27], ["Ta", 0.04, 8.728, 24.28], ["Ti", 1.124, 16.135, 26.679], ["Ti", 3.801, 3.737, 26.575], ["Ti", 1.161, 7.871, 26.646], ["Ti", 3.243, 12.004, 26.575], ["Si", 3.407, 14.801, 26.551], ["Si", 1.356, 2.277, 26.447], ["Si", 3.589, 6.555, 26.537], ["Si", 0.93, 10.54, 26.446], ["Si", 3.629, 0.943, 26.557], ["Si", 1.387, 5.201, 26.442], ["Si", 3.46, 9.192, 26.547], ["Si", 0.958, 13.462, 26.445], ["Ti", 3.494, 16.134, 28.745], ["Ti", 1.208, 3.739, 28.66], ["Ti", 3.522, 7.87, 28.734], ["Ti", 1.107, 12.003, 28.661], ["Si", 3.508, 13.41, 28.69], ["Si", 1.246, 1.038, 28.744], ["Si", 3.588, 5.154, 28.7], ["Si", 1.163, 9.29, 28.728], ["Si", 1.069, 14.703, 28.743], ["Si", 3.536, 2.332, 28.692], ["Si", 1.152, 6.45, 28.727], ["Si", 3.457, 10.588, 28.702], ["Ti", 2.313, 14.064, 30.866], ["Ti", 0.002, 1.676, 30.867], ["Ti", 2.366, 5.801, 30.856], ["Ti", 4.679, 9.939, 30.856], ["Si", 4.636, 12.66, 30.832], ["Si", 2.326, 0.271, 30.861], ["Si", 4.689, 4.399, 30.834], ["Si", 2.288, 8.543, 30.853], ["Si", -0.012, 15.468, 30.861], ["Si", 2.408, 3.08, 30.832], ["Si", 0.027, 7.197, 30.852], ["Si", 2.355, 11.342, 30.835]]}, "run_times": ["r²SCAN relaxation of a bulk crystal, in our DFT code (6 atoms): 24 s on 16 vCPUs (AMD EPYC).", "r²SCAN relaxation of a bulk crystal, in our DFT code (1 atoms): 5 s on 8 vCPUs (AMD EPYC).", "r²SCAN relaxation of the bulk crystals on their common plane lattice, in our DFT code (6 atoms): 154 s on 16 vCPUs (AMD EPYC).", "search for the stack's forms with the learned potentials PET-MAD-XS and PET-MAD, 2 runs (160 atoms): 626 to 927 s each on 16 vCPUs (AMD EPYC).", "r²SCAN relaxation of the stack, in our DFT code, 3 runs (160 atoms): 34 to 37 s each on one H200.", "r²SCAN single point, in our DFT code, 3 runs (60 to 160 atoms): 54 to 121 s each on one H200.", "r²SCAN relaxation of one of the parted halves, in our DFT code, 2 runs (60 to 100 atoms): 11 to 13 s each on one H200.", "PBEsol relaxation of a bulk crystal, in our DFT code (6 atoms): 32 s on 16 vCPUs (AMD EPYC).", "PBEsol single point, in our DFT code, 3 runs (60 to 160 atoms): 11 to 38 s each on one H200.", "RPBE relaxation of a bulk crystal, in our DFT code (6 atoms): 37 s on 16 vCPUs (AMD EPYC).", "RPBE single point, in our DFT code, 3 runs (60 to 160 atoms): 16 to 41 s each on one H200.", "r²SCAN transmission in our DFT code (304 atoms): 87 s on one H200.", "PBEsol transmission in our DFT code, 2 runs (304 atoms): 93 to 389 s each on one H200.", "LAK transmission in our DFT code (304 atoms): 161 s on one H200."]}